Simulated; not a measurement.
{"formula": "RbCl", "space_group": "Fm-3m", "property": "relaxed structure and ground state", "method": {"name": "vdW-DF-cx", "program": "VASP 6.6.1", "in_general": "The crystal is relaxed with density functional theory in VASP, a plane-wave PAW code, using vdW-DF-cx, a nonlocal van der Waals functional, with spin. DFT starts from a learned potential's guess (PET-MAD or PET-OMat) where that lies near the starting structure, and from the starting structure too where the guess goes far. A few collinear magnetic orders are tried wherever a moment survives, and the relaxation keeps the starting symmetry unless such an order lowers it. All this is at 0 K, for perfectly ordered crystals, without zero-point energy, spin–orbit coupling or a Hubbard U. VASP gives the energies, forces and stresses, and our own optimiser moves the atoms and the cell, with the stress corrected for the finite cutoff."}, "values": {"volume_Å3_per_atom": 35.76, "density_g_per_cm3": 2.81, "formation_energy_eV_per_atom": -2.108, "band_gap_eV": 5.09, "least_direct_gap_eV": 5.09, "magnetic_order": "none"}, "structure": {"cell": {"a": 6.589}, "sites": [["Rb", "4a", 0, 0, 0], ["Cl", "4b", 0.5, 0.5, 0.5]], "relaxed_in": "vdW-DF-cx", "starting_structure": "a measured one from the Crystallography Open Database", "before_relaxation": {"space_group": "Fm-3m", "cell": {"a": 6.579}, "sites": [["Rb", "4a", 0, 0, 0], ["Cl", "4b", 0.5, 0.5, 0.5]]}}, "measured": ["Measured at an unlisted temperature: a = 6.579 Å (source paper unknown; COD 9009736). That cell is probably in the old kX units, and so may be 0.2% too short. The relaxed volume is 0.5% larger."], "notes_on_the_results": {"notes": ["Relaxed RbCl: space group Fm-3m, 2 atoms in the primitive cell, 35.76 Å³ per atom, 2.81 g/cm³", "Neighbours: Rb has 6 Cl at 3.29 Å [RbCl₆ octahedron]. Cl has 6 Rb at 3.29 Å.", "Formation energy: −2.108 eV per atom, from bcc Rb (space group Im-3m) and Cl₂ molecules.", "Magnetism: no moments survive from a start with parallel spins.", "Band gap (vdW-DF-cx): 5.09 eV, direct, at Γ."]}, "run_times": {"this_calculation": ["VASP, vdW-DF-cx single point (2 atoms, 4×4×4 k-mesh, spin-polarised, light settings): 62 s on 16 vCPUs (AMD EPYC).", "The learned potential PET-OMat, finite-difference Hessian to precondition DFT's relaxation, 2 runs (2 atoms): 7 to 8 s each on 4 vCPUs (AMD EPYC).", "VASP, vdW-DF-cx relaxation, 2 runs (2 atoms): 26 s (4×4×4 k-mesh, 2 steps) and 53 s (7×7×7 k-mesh, 3 steps) on 16 vCPUs (AMD EPYC).", "VASP, vdW-DF-cx single point with band energies (2 atoms, 5×5×5 k-mesh, bands at 49 k-points): 22 s on 16 vCPUs (AMD EPYC).", "Together these used 44 vCPU-minutes."]}}